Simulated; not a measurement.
{"molecule": "HfHF3", "what": "The cross section and rate for the ionisation of trifluorohydridohafnium by electrons, with its polarisability, in the gas", "formula": "HF3Hf", "about": "Each species is calculated as one molecule in vacuum, in its lowest form found. Molecules are chosen to fill series, and some have never been made.", "series": ["The ions of MHF3, in the gas", "The ions of HfF3X, in the gas", "The ions of HfHX3, in the gas", "The ions of HfH₄₋ₙFₙ, in the gas", "The ions of HfHFₙ, in the gas"], "method": {"structure": "The lowest form found of the neutral, a singlet, from starts that the learned potential OrbMol-v2 proposed. It was relaxed in ωB97X-D3(BJ), in PySCF.", "cross_section": "The binary-encounter-Bethe (BEB) model of Kim and Rudd (Phys. Rev. A 50, 3954), a formula with no fitted constant, on the binding and kinetic energies of Hartree–Fock orbitals from PySCF 2.15.1. Those are in def2-TZVP. The level with the largest share (100%) of the orbital that ωB97X-D3(BJ)'s ion lacks is moved to ωB97M-V's vertical ionisation energy, as is any that lies above that, and the others keep Hartree–Fock's energies, which are often too deep. The rates depend strongly on those levels, so they're rougher than the peak. It's the total over all the ions that a collision gives, but leaves out excitation followed by autoionisation. Orbitals of like energies are listed together. Atoms beyond Ne have that basis uncontracted, and SBKJC core potentials, after Huo and Kim (Chem. Phys. Lett. 319, 576). Ionisation from those cores is left out.", "on_G₀W₀'s_levels": "The same sum, on ωB97X-D3(BJ)'s orbitals in that basis, with their binding energies from PySCF's G₀W₀ (density-fitted, by analytic continuation), and with no level moved. Each estimates a band of the photoelectron spectrum, without spin–orbit coupling, though beyond about 20 eV a real band often breaks up into satellites. Levels that DFT puts deeper than 40 eV only keep DFT's energies, and are marked so. A level's make-up is Löwdin's, in the free atoms' orbitals.", "dipole_and_polarisability": "ωB97M-V without its VV10 term, in PySCF, with all electrons in x2c-TZVPPall and diffuse functions. The polarisability is the electronic part alone, from the dipole in small static fields."}, "checks_against_measurements": ["On 1 measured peak cross section of a transition metal's compound, BEB on Hartree–Fock's levels is off by 0.30 Å² (2.0%), but that is too few to judge. BEB on G₀W₀'s levels is off by 9.7%.", "The rates, and the cross sections away from the peak, aren't checked.", "On 23 measured first photoelectron bands of transition metals' compounds (mostly closed shells), G₀W₀ is off by a mean of 0.25 eV (2.6%) and at most 0.7 eV, which passes the limit of 5% that was set beforehand. Their deeper levels aren't checked.", "On 16 measured polarisabilities (of hydrides, halides, three metallocenes and OsO4), ωB97M-V is off by a mean of 0.31 Å³ (3.6%), which passes the limit of 6% that was set beforehand, as do its trends. It had no case like this one, so this counts as unchecked."], "vertical_ionisation_energy_eV": {"ωB97M-V": 12.16, "PBE0-D3(BJ)": 11.89, "r²SCAN-D4": 11.8, "B2GP-PLYP-D3(BJ)": 11.92, "CCSD(T)": 11.99}, "Hartree–Fock_orbitals_[binding_eV,kinetic_eV,electrons]": [[12.7, 17.6, 2, "moved to the ionisation energy"], [17.6, 82.5, 8], [18.1, 78.9, 4], [18.7, 80.0, 6], [41.3, 100.3, 4], [42.3, 103.1, 2], [47.1, 46.2, 2], [48.2, 50.5, 4], [83.7, 33.1, 2], [715.4, 1013.4, 6]], "BEB_cross_section_Å²": {"15 eV": 0.313, "20 eV": 1.1, "30 eV": 3.14, "50 eV": 5.15, "70 eV": 6.04, "100 eV": 6.43, "200 eV": 5.85, "500 eV": 3.85, "1000 eV": 2.45}, "its_peak": {"eV": 110, "Å²": 6.45}, "BEB_rate_coefficient_for_Maxwellian_electrons_m³_per_s": {"kT = 2 eV": {"value": 4.1e-17, "with_the_methods'_highest_and_lowest_ionisation_energies": [4.1e-17, 5.1e-17]}, "kT = 3 eV": {"value": 4.8e-16, "with_the_methods'_highest_and_lowest_ionisation_energies": [4.8e-16, 5.5e-16]}, "kT = 5 eV": {"value": 4.3e-15, "with_the_methods'_highest_and_lowest_ionisation_energies": [4.3e-15, 4.6e-15]}, "kT = 10 eV": {"value": 3e-14, "with_the_methods'_highest_and_lowest_ionisation_energies": [3e-14, 3.1e-14]}}, "on_G₀W₀'s_levels": {"G₀W₀_levels_[binding_eV,kinetic_eV,electrons,make-up]": [[12.0, 18.7, 2, "63% H 1s"], [15.4, 83.9, 8, "98% F 2p"], [15.9, 79.1, 4, "88% F 2p"], [16.5, 79.8, 6, "87% F 2p"], [36.3, 106.7, 6, "87% F 2s"], [43.1, 44.8, 6, "92% Hf 5p", "DFT's"], [75.0, 33.6, 2, "98% Hf 5s", "DFT's"], [673.8, 1012.9, 6, "100% F 1s", "DFT's"]], "BEB_cross_section_Å²": {"12 eV": 0.00428, "15 eV": 0.342, "20 eV": 1.72, "30 eV": 4.07, "50 eV": 6.35, "70 eV": 7.29, "100 eV": 7.66, "200 eV": 6.84, "500 eV": 4.44, "1000 eV": 2.81}, "its_peak": {"eV": 104, "Å²": 7.66}, "BEB_rate_coefficient_for_Maxwellian_electrons_m³_per_s": {"kT = 2 eV": 5.6e-17, "kT = 3 eV": 6.7e-16, "kT = 5 eV": 5.9e-15, "kT = 10 eV": 3.9e-14}, "agreement": "Its first level, at 11.96 eV, is 2% below ωB97M-V's vertical ionisation energy. Its peak is 19% above that on Hartree–Fock's levels, and its rate at kT = 3 eV is 40% above theirs."}, "in_ωB97M-V": {"dipole_moment_D": 0.08, "mean_polarisability_Å³": 5.67}, "atoms_in_ωB97X-D3(BJ)_Å": "Hf 0.000 0.000 0.000; H 0.377 -1.717 -0.555; F -1.882 0.110 0.234; F 0.609 1.173 -1.365; F 0.930 0.277 1.634", "run_times": ["ωB97X-D3(BJ) relaxations of a neutral species, with its vibrations, and its single points in four functionals and with spin–orbit coupling, and its ions at that structure, its Hartree–Fock orbitals and its dipole in small fields, in PySCF (5 atoms): 364 s on 4 vCPUs (AMD EPYC).", "ωB97X-D3(BJ) single points of a neutral and its cation, with the neutral's Hartree–Fock orbitals and G0W0 levels, in PySCF (5 atoms): 22 s on 4 vCPUs (AMD EPYC)."]}